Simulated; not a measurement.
{"formula": "KNaGe2Cl6", "space_group": "C2/c", "property": "band gap", "method": {"name": "HSE06, without phonons or spin–orbit coupling, but for the values that name the coupling", "program": "dft"}, "notes": ["If this is a halide perovskite, its gap with the coupling is far too narrow: in our tests by 0.5 eV with germanium, and in static cubic cells by 1.1 to 2.1 with tin and 1.5 with lead.", "Coordinates of k are in the reciprocal axes of the conventional cell."], "caution": "The crystal's structure or ground state is in some doubt; see the notes after the results.", "values": {"band_gap_eV": 4.58, "gap_type": "direct", "valence_top_at": "zone-boundary point k = (0, 1, 0)", "conduction_bottom_at": "zone-boundary point k = (0, 1, 0)", "least_direct_gap_eV": 4.58, "band_gap_with_spin_orbit_eV": 4.57}, "structure": {"cell": {"a": 10.464, "b": 13.181, "c": 9.632, "beta": 119.25}, "sites": [["K", "4e", 0, 0.007, 0.25], ["Na", "4e", 0, 0.713, 0.25], ["Ge", "8f", 0.1933, 0.3023, 0.2883], ["Cl", "8f", 0.0643, 0.1455, 0.5374], ["Cl", "8f", 0.2145, 0.3599, 0.0728], ["Cl", "8f", 0.2779, 0.1363, 0.299]], "relaxed_in": "r²SCAN+rVV10", "starting_structure": "a calculated one from the Alexandria database"}, "ground_state": {"method": "r²SCAN+rVV10", "program": "dft", "energy_above_hull_meV_per_atom": 40, "band_gap_eV": 3.93, "magnetic_order": "none"}, "notes_on_the_results": {"notes": ["The conduction bands are as low at a point near k = (0.11, 1, −0.18), to within 0.01 eV.", "The gap with spin–orbit coupling is HSE06's, less the 0.01 eV that the coupling takes from the gap in r²SCAN on this structure.", "The remaining notes are on the crystal's structure and ground state.", "The crystal's relaxation moved far from the starting structure."], "on_the_method": {"known_error": "In our tests on ten ionic halides to which it gave 4 to 6 eV, HSE06 was 1.1 to 2.6 eV narrower than the measured band gap."}}, "run_times": {"this_property": ["HSE06 single point with band energies (20 atoms, 12 k-points, bands at 4 k-points): 35 s on 16 vCPUs (Intel Xeon).", "r²SCAN single point (20 atoms, 3×3×3 k-mesh): 19 s on 4 vCPUs (Intel Xeon).", "r²SCAN single point (20 atoms, 80 k-points): 15 s on 16 vCPUs (Intel Xeon).", "r²SCAN single point with band energies, 2 runs (20 atoms, 3×3×3 k-mesh): 10 s (bands at 26 k-points) and 18 s (bands at 59 k-points) on 16 vCPUs (Intel Xeon).", "r²SCAN+SOC single point with band energies (20 atoms, 3×3×3 k-mesh, with a search for the band edges over many further k-points): 38 s on 16 vCPUs (Intel Xeon).", "Together these used 32 vCPU-minutes.", "Of these, the runs added for a study of the band edges with spin–orbit coupling (methods run: r²SCAN, r²SCAN+SOC) used 23 vCPU-minutes.", "A calculation may also rest on runs that weren't added for it."]}}